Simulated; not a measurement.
{"formula": "WO3", "space_group": "P4/ncc", "property": "elastic stiffness", "method": {"name": "r²SCAN, from the stresses under small strains with the atoms relaxed, at 0 K", "program": "dft", "known_error": "In our tests of r²SCAN on semiconductors and insulators without moments, the bulk modulus was typically 6% from the measured one (167 crystals), and the shear modulus 4%, mostly too high (57)."}, "notes": ["The values leave out spin–orbit coupling.", "The remaining notes are on the crystal's structure and ground state.", "The gap in r²SCAN is typically 20 to 30% too narrow, by our tests."], "caution": "Some of these results are doubtful; see the notes after them.", "values": {"bulk_modulus_GPa": null, "shear_modulus_GPa": null, "young_modulus_GPa": null, "poisson_ratio": null, "elastically_stable": null, "elastic_constants_GPa": null, "density_g_per_cm3": 7.11}, "measured": ["Measured on WO3 (monoclinic, P21/c): density 7.2 g/cm³.", "Measured on WO3 (P21/c): density 7.16 g/cm³.", "Measured on WO3 (P21/c): density 7.16 g/cm³ (specific gravity)."], "structure": {"origin_choice": 2, "cell": {"a": 5.221, "c": 7.946}, "sites": [["W", "4c", 0.25, 0.25, 0.2141], ["O", "4c", 0.25, 0.25, 0.4952], ["O", "8f", 0.0442, 0.9558, 0.25]], "relaxed_in": "r²SCAN", "starting_structure": "a calculated one from the Materials Project"}, "ground_state": {"method": "r²SCAN", "program": "dft", "energy_above_hull_meV_per_atom": 5, "magnetic_order": "none"}, "notes_on_the_results": {"notes": ["A strain of about 1% moves atoms by up to 0.26 Å, and that cell ends about 3 meV per atom below the relaxed crystal. So the crystal is unstable, or only a small barrier keeps it from a lower structure, and there are no reliable elastic constants. Atoms of the site O1, counting that element's sites in the structure's order, move furthest, one of them roughly along b, under the strain ε₂ = −1%, ε₅ = +1.5% (x along a and y in the plane of a and b).", "A linear fit to the stresses all the same gives, in GPa, C₁₁ = 121, C₁₂ = 10.1, C₁₃ = 25.6, C₃₃ = 161, C₄₄ = −12.1, C₆₆ = 278 (atoms relaxed under strains of about 1%, x along a and y in the plane of a and b). By those the crystal would be mechanically unstable. These numbers may be far off, and don't count as results.", "That fit includes the lower structure's stress, so its numbers aren't this crystal's.", "The remaining notes are on the crystal's structure and ground state.", "The crystal lies 5 meV per atom above another structure of this formula, a measured one (COD 2106293) in space group P-1."]}, "run_times": {"this_property": ["r²SCAN relaxation in a fixed cell for the elastic constants, 4 runs (16 atoms, 96 k-points): from 11 s (5 steps) to 95 s (14 steps) on 16 vCPUs (AMD EPYC), summing to 2.6 min."]}}